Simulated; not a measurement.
{"formula": "LaCuZn2Al", "space_group": "Imm2", "property": "Bader charges", "method": {"name": "r²SCAN, with Bader's analysis of the density", "program": "our DFT code", "known_error": "In our tests on over 100 crystals, our DFT code's and VASP's mean charges of an element differed by 0.01 e in the median, and by about 0.3 e at most, in perchlorates, where our DFT code's match a calculation with all the electrons."}, "notes": ["Sites are numbered by element in the order of the structure's list, and are given only where an element's atoms differ by 0.05 e or more.", "A Bader charge is not an oxidation state: in a salt it's usually smaller, and in an alloy it also counts how the atoms share the space.", "Our own script averages the atoms' charges, and gives any maximum of the density on a bond between two like atoms of a non-metal or metalloid to those atoms.", "Electrons between the atoms, as in an electride, count as an atom's unless the density has a maximum there."], "values": {"mean_charges_e": {"La": 1.51, "Cu": -1.15, "Zn": -0.57, "Al": 0.78}, "charges_of_unlike_sites_e": {"Zn1": -0.88, "Zn2": -0.26}, "mean_basin_volumes_Å3": {"La": 22.5, "Cu": 20.4, "Zn": 19.1, "Al": 14.1}}, "structure": {"cell": {"a": 4.21, "b": 4.244, "c": 10.662}, "sites": [["La", "2a", 0, 0, 0], ["Cu", "2a", 0, 0, 0.3798], ["Zn", "2a", 0, 0, 0.6135], ["Zn", "2b", 0, 0.5, 0.2536], ["Al", "2b", 0, 0.5, 0.7543]], "relaxed_in": "r²SCAN", "starting_structure": "a calculated one from the Alexandria database"}, "ground_state": {"method": "r²SCAN", "program": "our DFT code", "energy_above_hull_meV_per_atom": 41, "magnetic_order": "none"}, "run_times": {"this_property": ["Our DFT code, r²SCAN single point with Bader charges (5 atoms, 864 k-points): 26 s on 4 vCPUs (AMD EPYC)."]}}